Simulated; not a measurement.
{"title": "A matched pair for the selective deposition of HfO₂: Hf(NMe₂)₄, with AcOH as the inhibitor, on Pt(111) and on HfO₂", "precursor": "Hf(NMe₂)₄ [tetrakis(dimethylamido)hafnium]", "inhibitor": "AcOH [acetic acid]", "co-reactant": "H₂O [water]", "series": ["Selective deposition: Hf(NMe₂)₄ [tetrakis(dimethylamido)hafnium], after AcOH [acetic acid], on two surfaces. The first is each member in turn, and the second is amorphous HfO₂ with 6.7 OH per nm²", "Selective deposition: Hf(NMe₂)₄ [tetrakis(dimethylamido)hafnium], after each inhibitor, on two surfaces. The first is bare Pt(111), and the second is amorphous HfO₂ with 6.7 OH per nm²"], "method": "Plane-wave PAW DFT, on periodic slabs. Learned potentials quenched any glass and proposed the poses and paths, and r²SCAN+rVV10 refined the lowest, so it gives the structures, bond lengths and charges. The other functionals' energies are single points on those structures, with hybrids only where the slab has a gap. A lower pose or path may exist, and only a few sorts of first reaction were searched. On a layer those were up to three sorts at what is left of the surface, and one attack on the inhibitor.", "known_errors": "Such calculations failed our test of whether they predict a measured selectivity. A kinetic rule, which we fixed beforehand, turned their energies into a call of growth on one surface, on the other, or with no selectivity. It was right for 22 of 50 published cases (44%), where always saying “no selectivity” is right for 25. Of the 25 selective cases it got 6 and had 3 backwards, and it called 9 of the other 25 selective. Where all the functionals agreed it was right for 19 of 38. On 24 further cases it got 11, as does that same guess. This tests the slabs, the energies and that rule together, and says nothing of any one energy's accuracy. The simpler comparisons of rates that are given here weren't tested themselves, and neither they nor the methods' agreement should be read as a forecast of whether or where a film grows. Each surface is one small, ideal patch, which is taken to stay as it is. A rate is that of the most reactive site that was found, however scarce, so a face with few such sites can seem as reactive as one with many. Steps, grain boundaries, dirt, later reactions, the precursor's decomposition in the gas and the growth of nuclei are left out, so a ratio of first steps' rates isn't a film's selectivity. This method's transition states missed our check against measurements: r²SCAN+rVV10 put 18 of 19, mostly of small molecules on silicon and metals, lower against the gas than experiments do, and was off by 0.38 eV on average (76% of their mean size, or 3.7 decades in a rate at 250 °C), and rev-vdW-DF2 by 0.30 eV (59%). A second check judged r²SCAN+rVV10's mean errors by pass marks that we fixed beforehand. Its measurements are mostly of small molecules, and its desorptions mostly of weakly bound ones, near 200 K. The 55 free-energy barriers to desorption from metals were 22% off, mostly too high, which passes, but is no better than guessing one value for all (rev-vdW-DF2 was 30% off, mostly too low, and misses). Without Au and Ag r²SCAN+rVV10's error is 32%, which would miss. The 31 on bare oxides and graphite were 18% off, which passes (rev-vdW-DF2 was 29% off, and misses). The 20 prefactors of desorption were 1.5 decades off, mostly too high, which only just passes, but is no better than guessing one value for all. The 16 free-energy barriers to a first reaction on metals were 26% off, mostly too low, which misses (rev-vdW-DF2 was 26% off, mostly too low, and misses). The 14 free-energy barriers to a layer's decomposition on metals were 51% off, mostly too high, which misses, and is no better than guessing one value for all (rev-vdW-DF2 was 50% off, and misses). The worst was four times too high, in a perfect layer that left its fragments no free site, and 3 more layers gave no value. The 10 chances that a precursor reacts at a collision were 4.2 decades off, too high in 8, which misses, and is no better than guessing one value for all (rev-vdW-DF2 was 4.0 decades off, too high in 8, and misses). About half of those references are our estimates from the dose that saturates a face, whereas the calculation is for its best site. The 12 chances that H₂ or CH₄ reacts at a collision with a metal were 1.6 decades off, too high in 12, which passes (rev-vdW-DF2 was 1.0 decades off, too high in 10, and passes). The 43 full layers' densities were 27% off, which misses. On metals the outcome was right for 42 of 43 molecules that react on heating, and 18 of 27 that leave whole, which misses. Another 5 of its slowest cases hadn't ended. No rate was checked for a precursor of Mo, Ru or Hf, on a native oxide, or for any precursor on a layer.", "definitions": "Energies are electronic ones, in eV, with no zero-point term. A binding energy, a top and a reaction energy count from the surface and the molecule apart, and are negative where they lie lower. A reaction's top is its highest saddle, or what stands in for one, and its products may lie higher still. Its barrier is that top above the whole molecule's bound state, as it's given. No barrier was searched between that state and the gas or a path's start, so the desorption barrier is taken as the binding's size. A reaction's values are those of the site where its path was followed, and its product may lie lower at another. A table of the fastest reaction's rates takes each method's own fastest at each temperature. But on a layer each reaction's way in from the gas was followed too, and gives the top where it's the harder step. A layer's loss counts from the intact layer, with any co-reactant apart. It's that of one of the better-held molecules, so a weaker one may go sooner, and the last ones later. A method that has no value for it is given r²SCAN+rVV10's in the fates. Those and the uptakes are a freshly dosed layer's, before any co-reactant. A star marks what is bound to the surface, and ·H a molecule or ligand that has taken up a hydrogen.", "rates": {"about": "Rates are by transition-state theory, from each named method's energies on r²SCAN+rVV10's structures, with a value for each temperature. The spread is the range of the methods' logarithms. rev-vdW-DF2 and optB88-vdW are close kin, so their agreement shows little. Gases are ideal, with their translation, rigid rotation, symmetry number and spin. Calculated vibrations are r²SCAN+rVV10's harmonic ones, of the whole molecule and of the surface's light atoms that it engages. A small imaginary one counts as real, and any under 50 cm⁻¹ is raised to that. Estimated vibrations come from a rule of ours, which turns a gas's rigid motions into soft vibrations and is fitted to calculated ones, so their prefactors are only typical ones. On 919 calculated states, most of them outside that fit, it misses the free energy's thermal part by 12% on average (about 13-fold in a rate at 280 °C), and by far more with bulky ligands, so it's shifted to match a like calculated state where there is one. For a bulky precursor that is bonded or reacting on an insulator's layer, that shift instead comes from fits of ours to how tightly its structure is held, made on about 4,000 calculated states. With each face left out in turn, they miss those states' thermal part by 5% on average (about threefold in a rate at 250 °C). They're less sure in the most crowded states, and at a top that is no saddle. On a conductor's layer the same fits are used, and are less sure, since they were made on insulators. They're corrected there by half of their mean miss on the clean face, for that precursor or else for others. Every site is taken to cover 0.2 nm², to match the calculated one, to ignore its neighbours and to trap each molecule that strikes it while it's empty. Desorption follows from that by detailed balance. “At once” marks a constant over kT/h, about 10¹³ s⁻¹, where this theory fails and no spread is given. A reaction's rate is how fast an unreacted site is converted for good, if that were its only reaction. A product can fall back until its by-product leaves, or until a further step uses it up, which is assumed to take a second. Only the time that a site spends unreacted is counted, so a rate can exceed that step's. A reaction with no barrier, whose product lies below the bound molecule, is taken straight from the gas, with no wait as that molecule, so its rate is an upper limit. A layer's group that leaves as a molecule counts as lost only once it's in the gas. An H atom that splits off an arriving molecule on a metal is assumed not to return. The rate includes the wait for a molecule, so it can't exceed the collisions, and methods that all reach that limit may still differ on the barrier. Tunnelling, other conformers and a weakly bound molecule's free gliding are left out, so the spread isn't the whole error. These are single steps on an ideal face, and not rates of growth.", "celsius": [150, 250, 350], "pressures_Pa": {"precursor": 10, "inhibitor": 100, "co-reactant": 100}}, "surfaces": {"Pt(111)": {"is": "bare Pt(111)", "work_function_eV": {"r²SCAN+rVV10": 5.82}}, "HfO₂": {"is": "amorphous HfO₂ with 6.7 OH per nm²", "note": "This is one patch of 1.2 nm² of one glass, whose sites differ from each other and from other patches'.", "slab's_band_edges_from_the_vacuum_eV": {"r²SCAN+rVV10": {"highest_filled": -5.69, "lowest_empty": -1.4}, "HSE06-D3(BJ)": {"highest_filled": -6.39, "lowest_empty": -1.07}}}}, "precursor_on_the_clean_surfaces": {"Pt(111)": {"cell": "1.07 nm², 64 atoms before the gas, 3×3 k-points and 570 eV", "doubts": ["Some of these results are doubtful; see the notes after them."], "whole_molecule": {"held_by": "4 bonds between its Hf and the face's Pt and 2 bonds between its N and the face's Pt", "shortest_distances_Å": {"its Hf to the face's Pt": 2.8, "its N to the face's Pt": 2.09}, "its_most_stretched_bond": "Hf–N, by 15%", "bader_charge_of_the_bound_molecule_e": 0.65, "binding_energy_eV": {"r²SCAN+rVV10": -4.27, "rev-vdW-DF2": -3.48, "optB88-vdW": -3.66, "spread": "0.79 eV (19%)"}, "vibrations": "calculated", "desorption": {"log10_rate_constant_per_second": {"r²SCAN+rVV10": [-26.0, -16.5, -10.0], "rev-vdW-DF2": [-16.6, -8.9, -3.7], "optB88-vdW": [-18.7, -10.6, -5.1], "spread": [9.4, 7.6, 6.3]}}}, "fastest_reaction_by_r²SCAN+rVV10_at_250_C": {"equation": "Hf(NMe₂)₄ → C₈H₂₃HfN₄* + H*, by C–H scission", "doubts": ["Some of these results are doubtful; see the notes after them."], "sort": "scission of one of its C–H bonds", "lengths_at_its_top_Å": {"C–H, parting": 1.72}, "bader_charge_of_the_gas's_atoms_at_its_end_e": 0.57, "reaction_energy_eV": {"r²SCAN+rVV10": -4.41, "rev-vdW-DF2": -3.47, "optB88-vdW": -3.49, "spread": "0.94 eV (21%)"}, "vibrations": "calculated", "notes_on_the_results": {"doubts": ["By r²SCAN+rVV10 at 250 °C its H could return within a second, so its rate holds only if that H is carried off.", "Its reaction energy is that of a lower form of the product, to which no way was calculated."]}}, "other_reactions": [{"equation": "Hf(NMe₂)₄ → Hf(NMe₂)₃* + NMe₂*", "doubts": ["Some of these results are doubtful; see the notes after them."], "r²SCAN+rVV10": {"reaction_energy_eV": -3.76}, "notes_on_the_results": {"doubts": ["At 250 °C its product mostly falls back.", "One of its bonds parts where no saddle was located, so its saddle is that of another stage.", "On its path the molecule comes near its periodic image, so the values include that contact.", "Its reaction energy is that of a lower form of the product, to which no way was calculated."]}}], "notes_on_the_results": {"doubts": ["The program warned of the electronic state or energy of the bound molecule (unconfirmed nonmagnetic state)."]}}, "HfO₂": {"cell": "1.19 nm², 105 atoms before the gas, 1×1 k-points and 540 eV", "doubts": ["Some of these results are doubtful; see the notes after them."], "whole_molecule": {"held_by": "1 bond between its Hf and the face's O, 1 bond between its N and the face's Hf and 1 hydrogen bond between its N and the face's H", "shortest_distances_Å": {"its Hf to the face's O": 2.13, "its N to the face's Hf": 2.33, "its N to the face's H": 1.88}, "its_most_stretched_bond": "Hf–N, by 11%", "bader_charge_of_the_bound_molecule_e": 0.07, "binding_energy_eV": {"r²SCAN+rVV10": -2.19, "rev-vdW-DF2": -1.83, "optB88-vdW": -2.14, "HSE06-D3(BJ)": -2.18, "ωB97M-V": -2.24, "spread": "0.41 eV (19%)"}, "vibrations": "calculated", "desorption": {"log10_rate_constant_per_second": {"r²SCAN+rVV10": [-2.5, 2.2, 5.5], "rev-vdW-DF2": [1.7, 5.7, 8.3], "optB88-vdW": [-1.9, 2.7, 5.9], "HSE06-D3(BJ)": [-2.4, 2.3, 5.5], "ωB97M-V": [-3.2, 1.7, 5.0], "spread": [4.9, 4.0]}}}, "fastest_reaction_by_r²SCAN+rVV10_at_250_C": {"equation": "O–H* + Hf(NMe₂)₄ → O–Hf(NMe₂)₃* + HNMe₂", "doubts": ["Some of these results are doubtful; see the notes after them."], "sort": "exchange of its NMe₂ with the face's O–H", "lengths_at_its_top_Å": {"O–H, parting": 1.1, "H–N, forming": 1.5, "Hf–O, forming": 2.56}, "desorption_barrier_of_the_by_product_eV": {"r²SCAN+rVV10": 1.08, "rev-vdW-DF2": 0.94, "optB88-vdW": 1.08, "HSE06-D3(BJ)": 0.92, "ωB97M-V": 1.17, "spread": "0.25 eV (23%)"}, "vibrations": "calculated and estimated", "notes_on_the_results": {"doubts": ["Another proposed path, which might be lower, came to nothing in DFT."]}}, "other_reactions": [{"equation": "Hf(NMe₂)₄ → HfC₈H₂₄N₄(H)*, with what it took from the face in brackets", "no_result": "DFT followed it, but its top, its product or its rate was unsound, so its values are left out. As calculated it wasn't clearly faster than those that are given, though it might be."}, {"equation": "Hf(NMe₂)₄ → Hf(NMe₂)₃* + NMe₂*", "no_result": "DFT followed it, but its top, its product or its rate was unsound, so its values are left out. As calculated it wasn't clearly faster than those that are given, though it might be."}], "notes_on_the_results": {"doubts": ["The face has rearranged under the bound molecule, in that 1 of its Hf–O bonds parted. The binding includes that, and no barrier to it was searched for."]}}}, "inhibitor_on_the_clean_surfaces": {"Pt(111)": {"cell": "1.07 nm², 64 atoms before the gas, 3×3 k-points and 570 eV", "doubts": ["Some of these results are doubtful; see the notes after them."], "whole_molecule": {"held_by": "1 bond between its O and the face's Pt", "shortest_distances_Å": {"its O to the face's Pt": 2.16}, "its_most_stretched_bond": "O–H, by 3%", "bader_charge_of_the_bound_molecule_e": 0.08, "binding_energy_eV": {"r²SCAN+rVV10": -0.87, "rev-vdW-DF2": -0.65, "optB88-vdW": -0.69, "spread": "0.22 eV (25%)"}, "vibrations": "calculated", "desorption": {"log10_prefactor_per_second_at_250_C": 16.5, "log10_rate_constant_per_second": {"r²SCAN+rVV10": [6.9, 8.8, 10.0], "rev-vdW-DF2": [9.5, 10.9, 11.8], "optB88-vdW": [9.1, 10.5, 11.5], "spread": [2.6, 2.1, 1.8]}}}, "fastest_reaction_by_r²SCAN+rVV10_at_250_C": {"equation": "AcOH → OAc* + H*, by O–H scission", "doubts": ["Some of these results are doubtful; see the notes after them."], "sort": "scission of its O–H bond", "lengths_at_its_top_Å": {"O–H, parting": 1.56}, "bader_charge_of_the_gas's_atoms_at_its_end_e": -0.41, "reaction_energy_eV": {"r²SCAN+rVV10": -0.97, "rev-vdW-DF2": -0.61, "optB88-vdW": -0.66, "spread": "0.36 eV (37%)"}, "vibrations": "calculated", "log10_prefactor_per_second_at_250_C": 12.4, "notes_on_the_results": {"doubts": ["By r²SCAN+rVV10 at 250 °C its H could return within a second, so its rate holds only if that H is carried off."]}}, "other_reactions": [{"equation": "AcOH → C₂H₃O₂* + H*, by C–H scission", "doubts": ["Some of these results are doubtful; see the notes after them."], "r²SCAN+rVV10": {"reaction_energy_eV": -0.94}, "notes_on_the_results": {"doubts": ["Its reaction energy is that of a lower form of the product, to which no way was calculated."]}}], "notes_on_the_results": {"doubts": ["The program warned of the electronic state or energy of the bound molecule (unconfirmed nonmagnetic state)."]}}, "HfO₂": {"cell": "1.19 nm², 105 atoms before the gas, 1×1 k-points and 540 eV", "whole_molecule": {"held_by": "1 bond between its O and the face's Hf and 1 hydrogen bond between its H and the face's O", "shortest_distances_Å": {"its O to the face's Hf": 2.34, "its H to the face's O": 1.51}, "its_most_stretched_bond": "O–H, by 7%", "bader_charge_of_the_bound_molecule_e": -0.03, "binding_energy_eV": {"r²SCAN+rVV10": -1.33, "rev-vdW-DF2": -1.14, "optB88-vdW": -1.29, "HSE06-D3(BJ)": -1.31, "ωB97M-V": -1.31, "spread": "0.19 eV (14%)"}, "vibrations": "calculated", "desorption": {"log10_prefactor_per_second_at_250_C": 17.5, "log10_rate_constant_per_second": {"r²SCAN+rVV10": [2.5, 7.3], "rev-vdW-DF2": [4.8, 7.2, 8.9], "optB88-vdW": [3.0, 5.8, 7.7], "HSE06-D3(BJ)": [2.8, 5.6, 7.5], "ωB97M-V": [2.7, 5.6, 7.5]}}}, "fastest_reaction_by_r²SCAN+rVV10_at_250_C": {"equation": "OH* + AcOH → OAc* + H₂O", "sort": "condensation of its O–H with the face's O–H group", "lengths_at_its_top_Å": {"O–H, parting": 1.2, "H–O, forming": 1.23, "Hf–O, forming": 2.49}, "reaction_energy_with_the_by_product_in_the_gas_eV": {"r²SCAN+rVV10": -0.66, "rev-vdW-DF2": -0.55, "optB88-vdW": -0.63, "HSE06-D3(BJ)": -0.63, "ωB97M-V": -0.67, "spread": "0.12 eV (18%)"}, "desorption_barrier_of_the_by_product_eV": {"r²SCAN+rVV10": 0.53, "rev-vdW-DF2": 0.41, "optB88-vdW": 0.46, "HSE06-D3(BJ)": 0.51, "ωB97M-V": 0.46, "spread": "0.12 eV (23%)"}, "vibrations": "calculated and estimated", "log10_prefactor_per_second_at_250_C": 13.1}, "other_reactions": [{"equation": "AcOH → OAc* + H*, by O–H scission", "r²SCAN+rVV10": {"reaction_energy_eV": -1.57}, "notes_on_the_results": {"doubts": ["No barrier was found.", "At 250 °C its product mostly falls back."]}}]}}, "inhibitor_layers": {"Pt(111)": {"form": "a layer of C₂H₃O₂ from AcOH, held by O–Pt bonds (AcOH → C₂H₃O₂* + ½ H₂)", "molecules_in_the_cell": 12, "molecules_per_nm2": 7.2, "height_Å": 4.6, "bonds_to_the_face": {"O–Pt": {"for_each_molecule": 2.0, "mean_Å": 2.1}}, "share_of_the_face_hidden_from_above": 0.98, "widest_opening_from_above_Å": 0.6, "widest_opening_with_one_missing_Å": 2.5, "energy_of_adding_the_first_eV": {"r²SCAN+rVV10": -0.52, "rev-vdW-DF2": -0.28, "optB88-vdW": -0.34, "spread": "0.24 eV (46%)"}, "loss_by_heat": {"equation": "C₂H₃O₂* → CH₃* + CO₂", "doubts": ["An acid's layer on a metal may also decompose by C–H scission, which wasn't searched, and so may go far sooner than this.", "Some of these results are doubtful; see the notes after them."], "reaction_energy_with_the_by_product_in_the_gas_eV": {"r²SCAN+rVV10": 0.66, "rev-vdW-DF2": 0.43, "optB88-vdW": 0.49, "spread": "0.23 eV (35%)"}, "vibrations": "calculated", "log10_rate_per_molecule_per_second": {"r²SCAN+rVV10": [-15.8, -10.2, -6.4], "rev-vdW-DF2": [-14.8, -9.4, -5.8], "optB88-vdW": [-15.5, -10.0, -6.2], "spread": [1.0, 0.8, 0.6]}, "notes_on_the_results": {"doubts": ["A stretch of its way has no located saddle, and a higher one may lie there."]}}, "loss_by_H₂O": {"equation": "C₂H₃O₂* + H₂O → AcOH + OH*", "doubts": ["Some of these results are doubtful; see the notes after them."], "reaction_energy_with_the_by_product_in_the_gas_eV": {"r²SCAN+rVV10": 0.94, "rev-vdW-DF2": 0.76, "optB88-vdW": 0.86, "spread": "0.18 eV (19%)"}, "vibrations": "calculated", "log10_rate_per_molecule_per_second": {"r²SCAN+rVV10": [-3.4, -1.3, -0.1], "rev-vdW-DF2": [-1.6, -0.8, -0.4], "optB88-vdW": [-2.4, -0.7, 0.0], "spread": [1.8, 0.6, 0.4]}, "notes_on_the_results": {"doubts": ["A stretch of its way has no located saddle, and a higher one may lie there.", "This is of H₂O's binding. The face has rearranged under the bound molecule, in that 1 of its Pt–O bonds parted. The binding includes that, and no barrier to it was searched for."]}}}, "HfO₂": {"height_Å": 2.2, "bonds_to_the_face": {"C–Hf": {"for_each_molecule": 0.2, "mean_Å": 2.74}, "O–Hf": {"for_each_molecule": 2.4, "mean_Å": 2.26}}, "share_of_the_face_hidden_from_above": 0.95, "widest_opening_with_one_missing_Å": 1.4, "energy_of_adding_the_first_eV": {"r²SCAN+rVV10": -0.66, "rev-vdW-DF2": -0.55, "optB88-vdW": -0.63, "HSE06-D3(BJ)": -0.63, "ωB97M-V": -0.67, "spread": "0.12 eV (18%)"}, "loss_by_H₂O": {"equation": "C₂H₃O₂* + H₂O → AcOH + OH*", "doubts": ["Where a top has no imaginary vibration, its softest one is taken as the reaction's.", "Some of these results are doubtful; see the notes after them."], "reaction_energy_with_the_by_product_in_the_gas_eV": {"r²SCAN+rVV10": 0.88, "rev-vdW-DF2": 0.72, "optB88-vdW": 0.86, "ωB97M-V": 0.97}, "vibrations": "calculated", "log10_rate_per_molecule_per_second": {"r²SCAN+rVV10": [-5.6, -4.2, -3.2], "rev-vdW-DF2": [-6.4, -4.9, -3.8], "optB88-vdW": [-5.7, -4.3], "HSE06-D3(BJ)": [-6.5, -5.0, -3.9], "ωB97M-V": [-6.0, -4.5, -3.5]}, "notes_on_the_results": {"doubts": ["Another proposed path, which might be lower, came to nothing in DFT.", "Its top has no imaginary vibration among the atoms that were moved, so it's very flat, or needs more of the face to move.", "The layer is crowded, in that its weakest molecule gains 0.8 eV less than a lone one in r²SCAN+rVV10. Any one molecule's loss can relieve that, so a fast loss may only thin the layer."]}}, "notes_on_the_results": {"doubts": ["At 200 °C, with the inhibitor at 100 Pa and what it gives off at 0.1 Pa, this layer's free energy is about 0.3 eV a cell above that of a layer of 7 molecules, by r²SCAN+rVV10 and a lone molecule's thermal terms. So it would fill only with more of the inhibitor, or less of that gas."]}}}, "precursor_on_a_full_layer": {"Pt(111)": {"note": "These take the layer as given, though r²SCAN+rVV10 doesn't show it to stay at 350 °C.", "cell": "1.67 nm², with 184 atoms in the slab and its layer, 2×2 k-points and a cutoff of 570 eV", "whole_molecule": {"held_by": "no bond or hydrogen bond, going by distances", "shortest_distances_Å": {"its H to an inhibitor's H": 2.2}, "height_of_its_Hf_above_the_undisturbed_layer's_highest_heavy_atom_Å": 4.1, "bader_charge_of_the_bound_molecule_e": 0.01, "binding_energy_eV": {"r²SCAN+rVV10": -0.57, "rev-vdW-DF2": -0.46, "optB88-vdW": -0.73, "spread": "0.27 eV (47%)"}, "vibrations": "estimated", "desorption": {"log10_rate_constant_per_second": {"r²SCAN+rVV10": ["at once", "at once", "at once"], "rev-vdW-DF2": ["at once", "at once", "at once"], "optB88-vdW": [11.7, "at once", "at once"]}}}, "fastest_reaction_by_r²SCAN+rVV10_at_250_C": {"equation": "Hf(NMe₂)₄ → C₈H₂₃HfN₄* + H*, by C–H scission", "doubts": ["Some of these results are doubtful; see the notes after them."], "sort": "scission of one of its C–H bonds", "lengths_at_its_top_Å": {"C–H, parting": 1.38}, "vibrations": "estimated", "log10_prefactor_per_second_at_250_C": 7.6, "notes_on_the_results": {"doubts": ["Its saddle wasn't followed down to the reactants and the products.", "Its product is a neutral HfC₁₀H₂₆N₄O₂ with no bond to the face or the layer, which could desorb. That wasn't calculated, so its rate isn't that of anything's staying, and leaves out any escape before that product falls back.", "The search moved inhibitors by up to 3.7 Å across the face, and the energies include that. No barrier to those moves was calculated, so the layer may block more than this shows.", "Other bonds changed too, or an inhibitor was pushed up, and the energies include that."]}}}, "HfO₂": {"cell": "1.19 nm², with 145 atoms in the slab and its layer, 1×1 k-points and a cutoff of 540 eV", "whole_molecule": {"held_by": "bonding of its Hf to an inhibitor's O", "shortest_distances_Å": {"its Hf to an inhibitor's O": 2.33}, "height_of_its_Hf_above_the_undisturbed_layer's_highest_heavy_atom_Å": 1.8, "bader_charge_of_the_bound_molecule_e": 0.0, "binding_energy_eV": {"r²SCAN+rVV10": -1.04, "rev-vdW-DF2": -0.87, "optB88-vdW": -1.19, "HSE06-D3(BJ)": -1.01, "ωB97M-V": -1.14, "spread": "0.32 eV (31%)"}, "vibrations": "estimated", "desorption": {"log10_prefactor_per_second_at_250_C": 20.9, "log10_rate_constant_per_second": {"r²SCAN+rVV10": [11.8, "at once"], "rev-vdW-DF2": [11.7, "at once", "at once"], "optB88-vdW": [7.9, 10.4, 12.1], "HSE06-D3(BJ)": [10.1, 12.2, "at once"], "ωB97M-V": [8.6, 10.9, 12.5]}}}, "reactions": "The layer leaves no site for exchange of its NMe₂ with the face's O–H. The layer leaves no site for a reaction in which the face's O–H bond parts. The clean face's reaction Hf(NMe₂)₄ → Hf(NMe₂)₃* + NMe₂* wasn't searched here. The products of an attack at the O that anchors the inhibitor, with a ligand going to the face's Hf didn't keep their bonds as DFT relaxed them."}}, "precursor_on_a_layer_with_one_molecule_missing": {"Pt(111)": {"note": "These take the layer as given, though r²SCAN+rVV10 doesn't show it to stay at 350 °C.", "cell": "1.67 nm², with 177 atoms in the slab and its layer, 2×2 k-points and a cutoff of 570 eV", "doubts": ["Some of these results are doubtful; see the notes after them."], "not_searched": ["The products of scission of its Hf–NMe₂ bond didn't keep their bonds as DFT relaxed them."], "whole_molecule": {"held_by": "bonding of its Hf to an inhibitor's O and bonding of its Hf to an inhibitor's C", "shortest_distances_Å": {"its Hf to an inhibitor's C": 2.63, "its Hf to an inhibitor's O": 2.22}, "height_of_its_Hf_above_the_undisturbed_layer's_highest_heavy_atom_Å": 2.9, "bader_charge_of_the_bound_molecule_e": 0.68, "binding_energy_eV": {"r²SCAN+rVV10": -1.23, "rev-vdW-DF2": -1.12, "optB88-vdW": -1.54, "spread": "0.42 eV (34%)"}, "vibrations": "estimated", "desorption": {"log10_prefactor_per_second_at_250_C": 21.8, "log10_rate_constant_per_second": {"r²SCAN+rVV10": [7.3, 10.1, 12.0], "rev-vdW-DF2": [8.5, 11.1, 12.8], "optB88-vdW": [3.6, 7.1, 9.5], "spread": [4.9, 4.0]}}}, "notes_on_the_results": {"doubts": ["The search moved inhibitors by up to 2.7 Å across the face, and the energies include that. No barrier to those moves was calculated, so the layer may block more than this shows."]}}}, "comparison": {"about": "These are calculated steps on ideal slabs, and no forecast of whether or where a film grows, even where the methods agree. A rule that we built on such steps called 22 of 50 published cases of selective deposition rightly (44%), where always saying “no selectivity” gets 25. What follows comes from the same states as the rates above. The precursor's uptake is how often an empty site gains it for at least a second. Where the bound molecule stays that long, every collision is assumed to count, less any that a calculated saddle before that state turns back. Otherwise it's the collisions times the chance of its likeliest reaction that leaves its central atom there. It has a range where a product can fall back or carry that atom off, or where the whole molecule, if it ignored its neighbours, would fill most sites but leaves within a second, as the further step that uses that state up takes a second or no time. Where r²SCAN+rVV10 has a by-product leave within that second, its calculated exit is the further step, and gives no range. By our own criterion the inhibitor stays where a lone molecule takes the layer's form within 100 s at 100 Pa, and then can't return to the gas within a second. A form that loses an H to a metal, or an acidic one to a bare metallic nitride's N or a metal's adsorbed O (whose hop to the metal is assumed), stays instead unless it's over 0.2 eV uphill in free energy, with that H adsorbed or gone as H₂ at 0.1 Pa, and always where we lack the H's energy. The layer is then taken to be complete, unless heat removes one of its molecules, or takes one over the top of a scission on a metal (other than a β hydrogen's), within a second, which may only thin it, and the precursor then has no rate. Nor has it where a form that wouldn't last crosses such a top, or loses one of two fragments other than H, sooner than it returns to the gas. Otherwise, where no form stays the surface is taken to be clean, though a few molecules may still break there, and where only another form does, whose layer wasn't calculated, the precursor has no rate. A layer is full by our own cut-off on what a further molecule gains, and a missing molecule's site is as it was before the inhibitor came. Further bonds, cross-links and reactions of a molecule's leftover ligands are left out, and only a few sorts of loss were searched. A form that has given off a by-product is assumed not to return, though on a hydroxylated oxide it might, by taking a neighbouring OH's proton.", "the_inhibitor's_fate": {"Pt(111)": {"note": "These leave out a possible way of decomposing, which wasn't searched.", "r²SCAN+rVV10": ["stays", "stays only if its by-product can't return", "has no known fate (its layer's energies and a lone molecule's disagree)"], "rev-vdW-DF2": ["has no known fate (its layer's energies and a lone molecule's disagree)", "doesn't stay", "doesn't stay"], "optB88-vdW": ["stays only if its by-product can't return", "doesn't stay", "doesn't stay"]}, "HfO₂": {"note": "These leave out its decomposition, which has no calculated rate.", "r²SCAN+rVV10": ["stays but may not fill its layer", "stays but may not fill its layer", "stays but may not fill its layer"], "rev-vdW-DF2": ["stays but may not fill its layer", "stays but may not fill its layer", "stays but may not fill its layer"], "optB88-vdW": ["stays", "stays", "stays"], "HSE06-D3(BJ)": ["stays but may not fill its layer", "stays but may not fill its layer", "stays but may not fill its layer"], "ωB97M-V": ["stays but may not fill its layer", "stays but may not fill its layer", "stays"]}}, "log10_of_the_precursor's_uptake_on_Pt(111)_over_that_on_HfO₂": {"without the inhibitor": {"r²SCAN+rVV10": [0.0, 0.0, 0.0], "rev-vdW-DF2": [0.0, 0.0, 0.2], "optB88-vdW": [0.0, 0.0, 0.0], "spread": [0.0, 0.0, 0.2]}}, "at_250_C": {"the inhibitor": "By r²SCAN+rVV10, on Pt(111) the inhibitor stays only if its by-product can't return, and on HfO₂ it stays but may not fill its layer. On Pt(111) the layer's form lasts only if the H that it loses is carried off. On Pt(111) H₂O removes a better-held molecule of the layer in very roughly 10^1 s (C₂H₃O₂* + H₂O → AcOH + OH*, +0.9 eV). What that leaves can differ from the calculated gap. On Pt(111) the full layer's free energy is about 0.5 eV a cell above that of the clean face, with its by-product at 0.1 Pa, so it may not fill. On Pt(111) the layer may decompose far sooner than calculated, by a scission that wasn't searched. On HfO₂ the full layer's free energy is about 0.3 eV a cell above that of 7 of its 8 molecules, with its by-product at 0.1 Pa, so it may not fill. On HfO₂ no rate is given for the layer's loss by heat. By rev-vdW-DF2 and optB88-vdW, on Pt(111) it doesn't stay. The film's own surface is like HfO₂, so in this model further doses of the inhibitor would fare on the film as they do there.", "without the inhibitor": "By r²SCAN+rVV10, on Pt(111) the precursor binds by 4.3 eV and stays, and is assumed to be taken up at every collision, which is an upper limit, as any barrier on its way in is left out. On HfO₂ the precursor is taken up by reacting (O–H* + Hf(NMe₂)₄ → O–Hf(NMe₂)₃* + HNMe₂), at about 10^4 s⁻¹. Its calculated uptake is within tenfold on the two by all 3 methods. It's over 1 s⁻¹ on both by all 3 methods."}}, "run_times": {"about": "Measured hours of all the calculations that this pair draws on, most of which other records share. A card is a GPU.", "programs": ["dft", "dft", "PET-MAD-S 1.6.0", "dft-python", "simple-dftd3 1.7"], "r²SCAN+rVV10": {"core_hours": 3012.26}, "rev-vdW-DF2": {"core_hours": 394.48}, "optB88-vdW": {"core_hours": 419.84}, "HSE06-D3(BJ)": {"core_hours": 7.78, "card_hours": 0.3}, "ωB97M-V": {"core_hours": 29.81, "card_hours": 0.62}, "searches, and other runs": {"core_hours": 1143.54, "card_hours": 0.33}}}